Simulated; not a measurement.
{"formula": "ZnIn2VO6", "space_group": "P1", "property": "refractive index and optical absorption", "method": {"name": "r²SCAN+U by independent particles, moved to HSE06's gap, without excitons, local fields, phonons or spin–orbit coupling", "program": "dft", "known_error": "We have no test on magnets, and in our tests on 54 other crystals with direct gaps over 1.2 eV, it missed the refractive index measured below the gap by 3% on average."}, "notes": ["Spin–orbit coupling, which is left out, may change the gap and this spectrum.", "The onsets share the error of HSE06's gap. In our tests on seven magnetic oxides of Ti or V, HSE06's gap was 0.9 to 2.2 eV wider than the measured one.", "Coordinates of k are in the reciprocal axes of the conventional cell.", "The remaining notes are on the crystal's structure and ground state.", "r²SCAN+U can choose the wrong magnetic order, or give one to a crystal that really has none.", "A U can give moments to a compound with one d electron that really has none, as it does the metal SrVO₃, and VO₂, whose ions really pair."], "caution": "Some of these results are doubtful; see the notes after them.", "structure": {"cell": {"a": 5.214, "b": 5.319, "c": 5.572, "alpha": 117.06, "beta": 91.66, "gamma": 118.38}, "sites": [["Zn", "1a", 0, 0, 0], ["In", "1a", 0.2211, 0.4751, 0.6859], ["In", "1a", 0.7086, 0.4615, 0.1906], ["V", "1a", 0.51, 0.0433, 0.5572], ["O", "1a", 0.1424, 0.6129, 0.3916], ["O", "1a", 0.3074, 0.2309, 0.8511], ["O", "1a", 0.3768, 0.2051, 0.3535], ["O", "1a", 0.6232, 0.9632, 0.8582], ["O", "1a", 0.7528, 0.9523, 0.3745], ["O", "1a", 0.8749, 0.5299, 0.8453]], "relaxed_in": "r²SCAN+U (U = 1 eV on V)", "starting_structure": "a calculated one from the Alexandria database"}, "values": {"refractive_index_at_long_wavelengths": 2.1, "electronic_permittivity": 4.42, "refractive_index_at_589_nm": 2.17, "refractive_index_at_589_nm_by_polarisation": {"nearly perpendicular to the ab plane": 2.1, "at 7° from b": 2.17, "at 23° from a": 2.25}, "birefringence_at_long_wavelengths": 0.131, "birefringence_at_589_nm": 0.149, "abbe_number": 19, "onset_of_direct_absorption_at_1_per_μm_eV": 2.97, "onset_above_band_gap_eV": 0.16, "onset_of_direct_absorption_at_10_per_μm_eV": 4.46, "direct_absorption_at_589_nm_per_μm": 0, "efficiency_of_an_ideal_solar_cell_0.5_μm_thick_by_direct_absorption_percent": 4.1}, "ground_state": {"method": "r²SCAN+U", "program": "dft", "energy_above_hull_meV_per_atom": 57, "magnetic_order": "ferromagnetic"}, "notes_on_the_results": {"notes": ["Every transition is moved up by 1.58 eV, which makes the least direct gap 2.92 eV, as in HSE06. The band gap in HSE06 is 2.82 eV, and without phonons nothing is absorbed between the two.", "The transition across r²SCAN+U's least direct gap, at a point near k = (0.52, −0.45, 0.11), is weak: its Kane energy 2|p|²/m is 0.02 eV, as a mean over polarisations. No transition at that point up to 3.0 eV higher has a mean Kane energy of 1 eV.", "Some polarisation reaches 1 per μm at 2.94 eV, and at 3.17 eV all of them do, a spread of 0.23 eV. The first polarisation lies at 9° from c and the last at 40° from c, 50° apart.", "Up to 10 eV, the mean ε₂, smoothed by 0.1 eV, has peaks of 0.85 at 3.3 eV and 5.7 at 7.9 eV.", "Sunlight (AM1.5G) offers 3.0 mA/cm² above the band gap of 2.82 eV, of which a film 500 nm thick on a mirror, with no reflection at its front, absorbs 1.8 by direct transitions. With only the radiative loss of a perfect absorber with that gap, a film's efficiency would be 4.1%. That is as uncertain as the absorption near the edge.", "The shift exceeds the gap that it corrects, so the strength of the absorption near the edge is uncertain. Where that absorption is strong, the index is uncertain too, even at long wavelengths. In a magnet one shift for all transitions is crude, and those within an ion's own shell, which colour many such crystals, are missing."]}, "run_times": {"this_property": ["HSE06 single point with band energies (10 atoms, 4×4×4 k-mesh, bands at 3 k-points, spin-polarised): 36 s on 16 vCPUs (AMD EPYC).", "r²SCAN+U single point with independent-particle optics (10 atoms, 384 k-points, 192-point k-mesh for the optics, 77 bands, k·p interpolation between the k-points, spin-polarised): 46 s on 16 vCPUs (AMD EPYC).", "r²SCAN+U single point with independent-particle optics (10 atoms, 384 k-points, 1 k-point for the optics, 19 empty bands, spin-polarised): 74 s on 16 vCPUs (AMD EPYC).", "Together these used 42 vCPU-minutes."]}}